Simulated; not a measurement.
{"formula": "Sr2SnIrO6", "space_group": "P2_1/c", "property": "electronic permittivity and Born charges", "method": {"name": "HSE06 perturbation theory, with the ions held, on the structure from r²SCAN, in its magnetic order", "program": "dft", "known_error": "In our tests of HSE06 on 15 magnetic insulators, beside four in which it gave no value or didn't finish, the electronic permittivity was typically 6% from the measured one, and no crystal's mean error was much over 10%, except in two compounds of Eu, whose values were 20 and 51% too high, but no tested crystal had a moment on a 4d or 5d metal."}, "notes": ["The indices and the reflectance, at normal incidence, hold well below the gap and above the vibrations, and the polarisability is by Clausius and Mossotti's relation. A single permittivity is a mean over directions, and the single index and the reflectance follow from the mean electronic permittivity. The principal indices are listed lowest first, and the birefringence is their spread.", "Tensors have x along a and y in the plane of a and b, and a Born tensor is that of the atom at its site's listed position, with a row for each direction of the field. An element's sites are numbered in the structure's order.", "The structure's stability wasn't tested in HSE06.", "The remaining notes are on the crystal's structure and ground state.", "The ground state's band edges weren't searched for again with spin–orbit coupling, so its gap with that may be too wide. The ground state's two gaps alone don't show whether spin–orbit coupling has inverted the bands.", "With spin–orbit coupling a gap in r²SCAN is usually too narrow, unless the bands are inverted, so it needn't be nearer the real one than the gap without.", "The magnetic orders were compared without spin–orbit coupling, which is strong on Ir, and can change which is lowest.", "r²SCAN can choose the wrong magnetic order, or give one to a crystal that really has none."], "caution": "Some of these results are doubtful; see the notes after them.", "structure": {"cell": {"a": 5.648, "b": 5.691, "c": 9.754, "beta": 125.1}, "sites": [["Sr", "4e", 0.2568, 0.0312, 0.7506], ["Sn", "2a", 0, 0, 0], ["Ir", "2d", 0.5, 0, 0.5], ["O", "4e", 0.1877, 0.016, 0.2542], ["O", "4e", 0.2493, 0.7089, 0.033], ["O", "4e", 0.3231, 0.2111, 0.036]], "relaxed_in": "r²SCAN", "starting_structure": "a calculated one from the Alexandria database"}, "values": {"electronic_permittivity": 5.06, "refractive_index": 2.25, "principal_refractive_indices": [2.217, 2.248, 2.283], "birefringence": 0.066, "reflectance_below_the_gap": 0.148, "electronic_polarisability_Å3_per_formula_unit": 17.6, "electronic_permittivity_tensor": [[5.06, 0, -0.04], [0, 4.91, 0], [-0.04, 0, 5.2]], "born_charges_e": [{"site": "Sr", "mean": 2.53, "tensor": [[2.59, -0.26, -0.04], [-0.08, 2.48, 0.03], [0.03, 0.1, 2.53]]}, {"site": "Sn", "mean": 5.31, "tensor": [[5.19, -0.77, 0.61], [0.11, 5.24, -0.02], [-0.49, 0.23, 5.5]]}, {"site": "Ir", "mean": 3.92, "tensor": [[3.93, 0.55, -0.23], [1.02, 3.42, -0.37], [0.6, -0.25, 4.41]]}, {"site": "O1", "mean": -2.46, "tensor": [[-1.72, -0.13, -0.31], [-0.18, -1.53, 0.19], [-0.36, 0.1, -4.14]]}, {"site": "O2", "mean": -2.45, "tensor": [[-3.06, 1.29, 0.09], [1.34, -2.55, -0.15], [0.12, -0.13, -1.75]]}, {"site": "O3", "mean": -2.23, "tensor": [[-2.37, -0.88, 0.07], [-1.01, -2.73, 0.2], [0.15, 0.19, -1.61]]}]}, "ground_state": {"method": "r²SCAN", "program": "dft", "energy_above_hull_meV_per_atom": 56, "magnetic_order": "antiferromagnetic"}, "notes_on_the_results": {"notes": ["Where the gap without exact exchange is narrow or closed, as it is here, HSE06's electronic permittivity can be far off.", "Spin–orbit coupling may invert the bands, and these values, which leave it out, could then be far off.", "The remaining notes are on the crystal's structure and ground state.", "Without a U, the gap in r²SCAN of a compound with moments on an open d shell can be several times too narrow."]}, "run_times": {"this_property": ["HSE06 single point (40 atoms, 16 k-points, spin-polarised): 1.8 min on 16 vCPUs (AMD EPYC).", "HSE06 DFPT permittivity and Born charges with their ground state (40 atoms, 16 k-points, further k-points of its own for the field's response, spin-polarised): 14 min on 32 vCPUs (AMD EPYC).", "Together these used 8.1 vCPU-hours."]}}